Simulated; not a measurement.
{"formula": "LiMo2SbO8", "space_group": "C2/c", "property": "elastic stiffness", "method": {"name": "r²SCAN, from the stresses under strains of about 1% with the atoms relaxed, at 0 K", "program": "dft", "known_error": "In our tests of r²SCAN on semiconductors and insulators without moments, the bulk modulus was typically 6% from the measured one (167 crystals), and the shear modulus 4%, mostly too high (57)."}, "notes": ["The constants are the independent ones, in Voigt's notation, with x along a and y in the plane of a and b.", "The first three moduli are a polycrystal's, as Hill's means of Reuss's and Voigt's bounds, and they give the sound speeds and the Debye temperature. The hydrostatic bulk modulus is a single crystal's, in the limit of zero pressure. The minimum conductivity is Cahill's estimate of what vibrations alone would carry in the same solid fully disordered, at high temperature, and isn't the crystal's.", "An elastically stable crystal can still have unstable vibrations.", "The values leave out spin–orbit coupling.", "The remaining notes are on the crystal's structure and ground state.", "The gap in r²SCAN is typically 20 to 30% too narrow, by our tests."], "structure": {"cell": {"a": 21.672, "b": 4.943, "c": 5.56, "beta": 100.37}, "sites": [["Li", "4c", 0.25, 0.25, 0], ["Mo", "8f", 0.1387, 0.2481, 0.2825], ["Sb", "4e", 0, 0.69, 0.25], ["O", "8f", 0.0526, 0.4097, 0.1175], ["O", "8f", 0.1048, 0.0454, 0.487], ["O", "8f", 0.1612, 0.4542, 0.9551], ["O", "8f", 0.2102, 0.0931, 0.2811]], "relaxed_in": "r²SCAN", "starting_structure": "a calculated one from the Materials Project"}, "values": {"bulk_modulus_GPa": 65.6, "shear_modulus_GPa": 44.3, "young_modulus_GPa": 108, "poisson_ratio": 0.22, "elastically_stable": true, "elastic_constants_GPa": {"C11": 116, "C12": 36.3, "C13": 28.4, "C22": 128, "C23": 37.6, "C33": 144, "C44": 34.0, "C55": 50.2, "C66": 45.3, "C15": 5.4, "C25": -3.2, "C35": 2.9, "C46": 1.9}, "density_g_per_cm3": 5.09, "hydrostatic_bulk_modulus_GPa": 65.3, "bulk_modulus_bounds_GPa": [65.3, 65.9], "shear_modulus_bounds_GPa": [43.6, 45.0], "universal_anisotropy_index": 0.16, "bulk_over_shear_modulus": 1.48, "young_moduli_along_x_y_z_GPa": [103, 110, 130], "linear_compressibilities_along_x_y_z_per_TPa": [6.04, 4.76, 4.52], "longitudinal_sound_speed_km_per_s": 4.95, "transverse_sound_speed_km_per_s": 2.95, "mean_sound_speed_km_per_s": 3.27, "debye_temperature_K": 422, "minimum_lattice_thermal_conductivity_W_per_m_K": 1.1}, "ground_state": {"method": "r²SCAN", "program": "dft", "energy_above_hull_meV_per_atom": 6, "magnetic_order": "none"}, "run_times": {"this_property": ["r²SCAN relaxation in a fixed cell for the elastic constants, 9 runs (24 atoms, 64 k-points): from 12 s (3 steps) to 31 s (7 steps) on 16 vCPUs (AMD EPYC), summing to 3.3 min."]}}